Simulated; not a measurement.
{"formula": "Pd2Au5In4", "space_group": "P2/m", "property": "optical response and colour of a metal", "method": {"name": "r²SCAN", "program": "dft", "known_error": "In our tests on 21 metals, its reflectance near 633 nm missed the measured one by 4 percentage points in the median, but by 19 to 28 in copper, TiN and AuAl₂, and in an earlier test by 38 in VN."}, "notes": ["The spectrum is that of independent particles, without local fields or spin–orbit coupling. The free electrons' damping isn't calculated, but taken as 0.1 eV. The transitions between bands are smeared by 0.1 eV, and their lifetimes, which would smooth peaks and dips, are left out.", "A reflectance is a flat surface's at normal incidence, and the colour is that of its mirror reflection in daylight. They and ε are means over polarisations. The film is free-standing and has that mean ε, and the sunlight is AM1.5G. The sphere is far smaller than the wavelength, and a value for a range is a mean over photon energy.", "r²SCAN puts the filled d bands of Au too high, so any transitions from them begin too low, in a true metal by some tenths of an eV.", "The lowest plasmon is taken as the first energy at which ε₁ rises through zero with an ε₂ under 2, or under 5 if that zero is sharp. The strongest peak of energy loss can lie far higher. Over 8 eV ε₁ often grazes zero, so the plasmon can be many eV wide, and another zero could have counted. Its energy hasn't been tested against measurement."], "values": {"unscreened_plasma_energy_of_free_electrons_eV": 5.57, "least_unscreened_plasma_energy_over_polarisations_eV": 5.11, "polarisation_of_plasmon_and_onset": "in the direction in which the crystal conducts best", "lowest_plasmon_eV": 10.01, "interband_onset_eV": null, "reflectance_percent": {"450 nm": 64, "550 nm": 74, "633 nm": 78, "650 nm": 78}, "permittivity_at_633_nm": {"ε1": -19, "ε2": 15}, "interband_ε2": {"0.5 eV": 87, "0.75 eV": 102, "1 eV": 63, "1.25 eV": 43, "1.5 eV": 30, "2 eV": 14, "3 eV": 7.2, "5 eV": 5.4}, "plasmonic_quality_−ε1/ε2_at_633_nm": 1.3, "colour_CIELAB": {"L*": 89, "a*": 0, "b*": 8, "C*": 8}, "sunlight_absorbed_by_an_opaque_piece_percent": 25, "daylight_through_a_10_nm_film_percent": 28, "width_of_hyperbolic_range_eV": 0.0, "absorption_of_a_small_sphere_in_water_um2_per_um3": {"400 to 700 nm": 20, "700 to 1350 nm": 2.4}, "mean_interband_ε2_from_800_to_2500_nm": 65}, "structure": {"cell": {"a": 7.328, "b": 3.061, "c": 9.198, "beta": 92.61}, "sites": [["Pd", "2m", 0.4199, 0, 0.3563], ["Au", "1a", 0, 0, 0], ["Au", "2m", 0.0351, 0, 0.3281], ["Au", "2m", 0.3206, 0, 0.8554], ["In", "2n", 0.2618, 0.5, 0.5722], ["In", "2n", 0.3056, 0.5, 0.1246]], "relaxed_in": "r²SCAN", "starting_structure": "a calculated one from the Alexandria database"}, "ground_state": {"method": "r²SCAN", "program": "dft", "energy_above_hull_meV_per_atom": 59, "magnetic_order": "none"}, "notes_on_the_results": {"notes": ["The free electrons' plasma energy is 5.57 eV (6.0 along b, 5.5 at 19° from a and 5.1 at 17° from c). The plasmon is given for light polarised in the direction in which the crystal conducts best. With the transitions between bands, the lowest plasmon lies at 10.01 eV, where that polarisation's ε₁ rises through zero and ε₂, with the free electrons' part, is 1.7.", "For light polarised in the direction in which the crystal conducts best, the ε₂ of the transitions between bands is already over 1 at 0.3 eV, the lowest energy that is looked at, so no onset is given. A clear window, in which it stays under 1 just above the plasmon, is looked for only where the plasmon lies under 5 eV.", "At 633 nm, by axis, ε is −23 + 17i at 27° from c, −21 + 9.2i along b and −13 + 19i at 24° from a. Depending on the polarisation, the reflectance runs from 70 to 85%, a contrast of 15 points.", "The absorption of a small sphere of it in water has no strong, clear peak between 0.5 and 5 eV, but rises to 81 μm² per μm³ by 5 eV. The sphere's plasmon needs ε₁ near −3.5 and a small ε₂."]}, "run_times": {"this_property": ["r²SCAN single point with independent-particle optics (11 atoms, 280 k-points, 140-point k-mesh for the optics, 164 bands, k·p interpolation between the k-points): 64 s on 16 vCPUs (Intel Xeon)."]}}